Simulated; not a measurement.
{"property": "capture of carriers at a defect's level", "host": "zinc-blende InP", "formula": "InP", "space_group": "F-43m", "defect": "a vacancy of In", "symbol": "v_In", "level": "(0/-1)", "method": "Every value is calculated by DFT, and not measured, in our plane-wave PAW DFT code. Each is under its method's name: the screened hybrid HSE06; DD-r²SCAN, which is r²SCAN with a share of 1/ε∞ = 0.103 of unscreened exact exchange; the middle-range hybrid HISS; or plain r²SCAN, whose gap is too narrow. The cell has 216 sites, on r²SCAN's lattice, with one mean-value k-point and smooth cutoffs centred on 300 eV (HSE06 and HISS) and 360 eV (DD-r²SCAN and r²SCAN). Each charge's start came from a search of many sites, shapes and spins in r²SCAN and HSE06, on an earlier build. HSE06 relaxed those starts. To find two states that a downhill path joins, one charge's structure is then given the other charge and relaxed. Each method relaxed both states at those spins, and followed each along the line through the minima, with closed shells kept unpolarised. Lower electronic states were searched for at both minima's structures, and not at the other points. The points take a looser SCF tolerance than the default, which moved a test's energy by under 0.2 meV. Where the carrier leaves its orbital on the defect, the difference of the two curves is extended as a straight line. Levels have Kumagai and Oba's correction (Phys. Rev. B 89, 195205), and count from that method's own band edges. The ions beyond the cell are added, as a second vibration that a point charge displaces, to the relaxation energies, Huang–Rhys factors, light, barriers and cross-sections. Cross-sections follow Alkauskas, Yan and Van de Walle (Phys. Rev. B 90, 075202), on each method's anharmonic curves. All take HSE06's electron–phonon coupling with the bands within 26 meV of the edge, uncorrected for the cell's charge, and a point charge's Sommerfeld factor at HSE06's harmonic mean mass. That analysis is by our own code. There is no spin–orbit coupling, dispersion term, vibrational entropy or narrowing of the gap by vibrations.", "lab_check": {"result": "This kind missed most of the marks that were set before it was compared with measurements. Only its levels passed. The figures are HSE06's, mostly for Si, Ge and GaN, and no gate oxide or silicon nitride was checked.", "levels": "Passed in HSE06 and DD-r²SCAN, and missed in the other two. 55 of 57 were found, and missed by 0.13 eV on average (10% of the gap), and by up to 0.67. DD-r²SCAN's missed by 0.13, HISS's by 0.18 and r²SCAN's by 0.28. Differences within a host missed by 0.14 eV, which is 90% of their mean size, though those over 0.2 eV had the right sign in 93% of pairs. The only three in oxides (Ga₂O₃ and ZnO) were all about 0.4 eV too shallow (34 to 71% of their depth). HSE06's gaps of GaN and AlN are 8% too narrow, and the other hybrids' 5 to 16% too wide. Oxides' gaps may be further off.", "relaxation_energies": "Missed. 20 were too large by 0.17 eV on average (53% of the measured mean), as an offset and not a factor, and the other hybrids' were larger still. In GaN about 0.07 eV of that comes from how the measured ones are defined. Changes within a host were good to 28%, and those over 0.1 eV had the right sign in 96% of pairs. Ten phonon energies were 37% too low, largely as they leave out the ions beyond the cell.", "light": "Missed. All 16 energies were too low, by 0.45 eV on average (17%; DD-r²SCAN's missed by 12% and HISS's by 11%) and by up to 1.3 in ZnO, though changes over 0.2 eV within a host all had the right sign. Ten widths in GaN were within 11% on average, but their order was unreliable.", "cross_sections": "Missed badly. 30 of 44 got a value. The 16 that release under three times their relaxation energy were off by a median factor of 10, and by up to 10⁵. The other 14 were off by a median factor of about 6,000, and by up to 10¹⁰ or more, nearly all too low, as were all 7 at attractive centres.", "barriers": "Missed. The cross-sections' own had a value for only 11, which missed by 0.02 eV on average, or as much as their size. Of the 16 classical barriers on the curves, 8 were under 0.1 eV, and the rest were 0.12 to 2.3 eV. So a high barrier or a small cross-section here doesn't show that the real capture is slow."}, "known_error": "A random sample, of 69 levels of 25 defects, was repeated in HSE06 in a cell about twice as large, at one k-point. In gaps over 2 eV the levels moved by 0.3% of the gap on average, the relaxation energies by 1.5% of their mean and the barriers by 5% of theirs. In narrower gaps those were 1.3%, 7% and 27%, the last mostly in a few cases. Cross-sections typically moved under twofold, but at worst by over 10⁵ (in Ge). By the later, fuller set of those repeats, about one in nine distances between the minima, and one in seven Huang–Rhys factors, moved by 10% or more. Searching 26 crossings in all coordinates changed their barriers by about 20% of their mean, and lowered 5 by over 0.1 eV. In a small cell, VASP's HSE06 repeated 172 sums of the two relaxation energies to 0.3% of their mean in the wider gaps, and to 0.5% in the narrower. In one more it ended in another electronic state, and was 55% higher. A barrier that rests on an extended curve is rough. Searching 61 defects again, with three times the random moves, found a lower state at 7 of their 183 stable charges (4%).", "definitions": "Q is the mass-weighted distance along the straight line from the higher charge's minimum (x = 0) to the lower's (x = 1). A charge's relaxation energy is its energy at the other's structure above its own minimum. Its phonon energy is from the cell's curvature along Q about that minimum, and its Huang–Rhys factor counts the phonons in its relaxation. A barrier on the curves is the least classical energy at which the two states meet, with the carrier at its band's edge. Tunnelling or a crossing off the line can make a real activation energy far lower, and a repulsive centre's field adds to it. Marcus's is (released − λ)²/4λ, for the mean relaxation energy λ, where the two are within twofold. A capture is inverted if it releases more than the final charge's relaxation energy. Light's energies are vertical ones, between the level and that band's edge. They're given where they lie in the gap and both charges keep the carrier on the defect, and don't show that it glows. A width is at half height, for a Gaussian. It takes one vibration along the line for all those in the cell, and so is narrower than they would give wherever soft and stiff ones both take part. A cross-section is for direct capture by many phonons alone, into one final structure, and is the coefficient over √(3kT/m), with the density-of-states mass. It leaves out capture through excited or hydrogen-like states, other vibrations, Auger capture and light, so a real one can be far larger. The carrier is taken to be in its band, though many oxides trap holes by themselves. A host's atom between the sites, with an empty site beside it, has sometimes just swung aside by about 1 Å, with its bonds whole. A small v is a vacancy.", "notes_with_values_in_HSE06_unless_they_name_another_method": ["Some of these results are doubtful; see the notes after them."], "band_gap_eV": {"HSE06": 1.35, "DD-r²SCAN": 1.48, "HISS": 1.73, "r²SCAN": 1.03}, "level_above_valence_band_eV": {"HSE06": 0.37, "DD-r²SCAN": 0.41, "HISS": 0.65, "r²SCAN": 0.14}, "distance_between_the_minima_u½Å": {"HSE06": 4.91, "DD-r²SCAN": 4.8, "HISS": 4.98, "r²SCAN": 3.8}, "longest_move_of_an_atom_Å": {"HSE06": 0.47, "DD-r²SCAN": 0.46, "HISS": 0.48, "r²SCAN": 0.36}, "part_of_each_relaxation_energy_from_ions_beyond_the_cell_eV": 0.03, "states": [{"charge": 0, "net_spin_μB": 1, "structure_in_HSE06": "A 4-fold site of In is empty.", "relaxation_is_a_rough_one_from_an_extended_curve_in": "HSE06, DD-r²SCAN and r²SCAN", "relaxation_energy_eV": {"HSE06": 0.3, "HISS": 0.43, "r²SCAN": 0.12}, "phonon_energy_meV": {"HSE06": 11, "DD-r²SCAN": 11, "HISS": 13, "r²SCAN": 9}, "Huang_Rhys_factor": {"HSE06": 25.0, "DD-r²SCAN": 27.0, "HISS": 32.0, "r²SCAN": 11.0}}, {"charge": -1, "net_spin_μB": 2, "structure_in_HSE06": "A 4-fold site of In is empty.", "relaxation_energy_eV": {"HISS": 0.49, "r²SCAN": 0.16}, "phonon_energy_meV": {"HSE06": 12, "DD-r²SCAN": 12, "HISS": 13, "r²SCAN": 11}, "Huang_Rhys_factor": {"HSE06": 26.0, "DD-r²SCAN": 25.0, "HISS": 35.0, "r²SCAN": 13.0}}], "electron_capture": {"reaction": "v_In(0) + e⁻ → v_In(-1)", "centre": "neutral", "energy_released_eV": {"HSE06": 0.98, "DD-r²SCAN": 1.07, "HISS": 1.08, "r²SCAN": 0.89}, "barrier_rests_on_an_extended_curve_in": "HSE06, DD-r²SCAN, HISS and r²SCAN", "barrier_on_the_curves_eV": {"HSE06": "0.1 to 0.3, by whether the extension is straight or follows the carrier's eigenvalue, whose 0.1 is usually the nearer", "DD-r²SCAN": "0.2 to 0.5, by whether the extension is straight or follows the carrier's eigenvalue, whose 0.2 is usually the nearer", "HISS": 0.18, "r²SCAN": "0.3 to 1.8, by whether the extension is straight or follows the carrier's eigenvalue, whose 0.3 is usually the nearer"}, "Marcus's_barrier_eV": {"HSE06": 0.34, "DD-r²SCAN": 0.43, "HISS": 0.21, "r²SCAN": 0.99}, "emitted_light_eV": {"HSE06": 0.64, "DD-r²SCAN": 0.74, "HISS": 0.59, "r²SCAN": 0.73}, "its_width_at_0_K_eV": {"r²SCAN": 0.1}, "absorbed_light_that_frees_the_carrier_eV": {"HISS": 1.5}, "no_cross_section": "No usable electron–phonon coupling was obtained."}, "hole_capture": {"reaction": "v_In(-1) + h⁺ → v_In(0)", "centre": "attractive", "energy_released_eV": {"HSE06": 0.37, "DD-r²SCAN": 0.41, "HISS": 0.65, "r²SCAN": 0.14}, "barrier_rests_on_an_extended_curve_in": "HSE06, DD-r²SCAN, HISS and r²SCAN", "barrier_on_the_curves_eV": {"HSE06": 0.01, "DD-r²SCAN": 0.01, "HISS": 0.07, "r²SCAN": 0.0}, "Marcus's_barrier_eV": {"HSE06": 0.0, "DD-r²SCAN": 0.01, "HISS": 0.02, "r²SCAN": 0.0}, "emitted_light_eV": {"HISS": 0.23}, "its_width_at_0_K_eV": {"HISS": 0.14}, "absorbed_light_that_frees_the_carrier_eV": {"HSE06": 0.71, "DD-r²SCAN": 0.74, "HISS": 1.14, "r²SCAN": 0.3}, "no_cross_section": "No usable electron–phonon coupling was obtained."}, "agreement_between_methods": {"the_level_lies": {"in the gap's lower half": "HSE06, DD-r²SCAN, HISS and r²SCAN"}, "the_electron's_capture_is": {"inverted": "HSE06, DD-r²SCAN, HISS and r²SCAN"}, "the_hole's_capture_is": {"inverted": "HSE06, DD-r²SCAN, HISS and r²SCAN"}, "range_of_λ_among_the_hybrids_as_percent_of_its_mean": 38}, "atoms_in_HSE06": {"orbital_that_takes_the_carrier": "By Löwdin's projections at x = 0.5 and one k-point, which can make like atoms differ, it has 57% on P4 (mostly p), and 9% on the half of the atoms that is furthest from the defect.", "bonds_and_near_distances_that_change_most_Å_from_0_to_-1": ["P4–P3 4.449 → 4.034", "P2–P4 4.449 → 4.035", "P4–P1 4.051 → 3.721", "In3–P4 2.552 → 2.512", "In3–P8 2.549 → 2.588", "In3–P9 2.549 → 2.588", "P5–In1 2.540 → 2.579", "In2–P6 2.540 → 2.579", "P7–In1 2.552 → 2.588"], "shortest_distances_between_a_vacancy's_neighbours_Å": ["P–P 4.05 → 3.72 (4.18 in the perfect crystal)", "P–P 4.04 → 4.03 (4.18 in the perfect crystal)", "P–P 4.04 → 4.03 (4.18 in the perfect crystal)", "P–P 4.45 → 4.03 (4.18 in the perfect crystal)", "P–P 4.45 → 4.04 (4.18 in the perfect crystal)", "P–P 4.45 → 4.41 (4.18 in the perfect crystal)"], "columns": "atom | place at x = 0, in Å from the defect's middle | move to x = 1, in Å | moments at x = 0 and 1, in μB | Bader charges likewise", "nearest_atoms": ["P1 | -1.28 1.28 -1.28 | -0.03 -0.01 -0.03 | 0.04 0.04 | -0.87 -0.85", "P2 | -1.58 -1.56 1.57 | 0.02 0.01 -0.01 | 0.67 0.67 | -0.70 -0.69", "P3 | 1.57 -1.56 -1.58 | -0.01 0.02 0.02 | 0.67 0.67 | -0.70 -0.69", "P4 | 1.57 1.58 1.57 | -0.25 -0.31 -0.26 | -0.67 0.06 | -0.70 -0.84", "In1 | -0.05 2.98 2.96 | 0.14 -0.12 -0.11 | -0.03 0.01 | 0.98 0.96", "In2 | 2.96 2.98 -0.05 | -0.11 -0.12 0.14 | -0.03 0.01 | 0.98 0.96", "In3 | 2.98 -0.03 2.98 | -0.08 0.14 -0.08 | -0.03 0.00 | 0.98 0.95", "P5 | -1.50 4.42 1.45 | 0.03 -0.04 0.02 | 0.00 0.00 | -0.98 -0.99", "P6 | 1.45 4.42 -1.50 | 0.02 -0.04 0.03 | 0.00 0.00 | -0.98 -0.99", "P7 | -1.49 1.48 4.44 | 0.03 0.02 -0.02 | 0.00 0.00 | -0.98 -0.99", "P8 | 1.48 -1.48 4.45 | 0.03 0.03 -0.01 | 0.00 0.00 | -0.98 -0.99", "P9 | 4.45 -1.48 1.48 | -0.01 0.03 0.03 | 0.00 0.00 | -0.98 -0.99"]}, "curves_in_HSE06": {"columns": "x | Q in u½Å | the cell's energy in eV above its own minimum, of v_In(0) | of v_In(-1). Brackets mark a point that the curve leaves out, as one charge's electrons are changing their state there or before it, and a dash one that wasn't obtained.", "points": ["-2.40 | -11.77 | 2.589 | (3.059)", "-1.78 | -8.74 | 1.403 | (1.858)", "-1.20 | -5.88 | 0.616 | (1.052)", "-0.63 | -3.11 | 0.163 | (0.571)", "0.00 | 0.00 | 0.000 | (0.312)", "0.25 | 1.23 | 0.022 | 0.210", "0.50 | 2.45 | 0.080 | 0.102", "0.75 | 3.68 | 0.161 | 0.027", "1.00 | 4.91 | (0.245) | 0.000", "1.58 | 7.74 | (0.479) | 0.158", "2.11 | 10.38 | – | 0.609", "2.68 | 13.14 | – | 1.379", "3.31 | 16.25 | – | 2.438"]}, "host_crystal": {"primitive_cell_Å": ["2.9534 -2.9534 0.0000", "-2.9534 0.0000 -2.9533", "2.9534 2.9534 0.0000"], "supercell_matrix": [[-3, -6, -3], [-3, 0, 3], [-3, 0, -3]], "nearest_image_Å": 17.7, "means_over_directions_in_r²SCAN": {"optical_permittivity": 9.74, "static_permittivity": 12.7, "mean_longitudinal_optical_phonon_meV": 42}, "masses_of_one_band_and_valley_in_HSE06": {"electron": {"density_of_states": 0.081, "harmonic_mean": 0.081}, "hole": {"density_of_states": 0.68, "harmonic_mean": 0.17}}}, "notes_on_the_results": {"notes_with_values_in_HSE06_unless_they_name_another_method": ["This v_In(0) lies 0.26 eV above the lowest that was found at that charge, and so is metastable. The level between the two charges' lowest states is at 0.64 eV from the valence band's edge.", "The search for starts, in HSE06 or r²SCAN, met a state well under its own lowest v_In(0), at this charge or another, in which the host had rearranged further or another defect had formed. That state wasn't taken as a start.", "v_In(0) has opposed moments, and may be a broken-symmetry stand-in for its true spin state.", "The search for starts, in HSE06 or r²SCAN, met a state well under its own lowest v_In(-1), at this charge or another, in which the host had rearranged further or another defect had formed. That state wasn't taken as a start.", "In the search for starts v_In(-1) had another spin within 0.1 eV, so its spin is undecided.", "In HSE06, DD-r²SCAN, HISS and r²SCAN v_In(-1) changes its electronic state on the way to the conduction band, probably as its remaining hole hops to the carrier's atom. Its curve is extended from before that change.", "In HISS the curves leave out one or more points at or between the minima, from where the energy or slope breaks from their trend, so barriers beyond that are less sure.", "In this host bonds that should be equal can come out slightly unequal. "]}, "run_times": ["HSE06 relaxation and search for lower electronic states in our DFT code, 4 runs (215 atoms): 36 to 52 s each on one H200.", "HSE06 in our DFT code: both charges' relaxations, the points of both curves, and the searches for lower electronic states (215 atoms): 364 s on one H200.", "HSE06 relaxation of the perfect supercell, and band edges in the primitive cell, in our DFT code (216 atoms): 16 s on one H200.", "HSE06 electron–phonon couplings with the band edges in our DFT code (215 atoms): 240 s on one H200.", "DD-r²SCAN in our DFT code: both charges' relaxations, the points of both curves, and the searches for lower electronic states (215 atoms): 448 s on one H200.", "DD-r²SCAN relaxation of the perfect supercell, and band edges in the primitive cell, in our DFT code (216 atoms): 21 s on one H200.", "HISS in our DFT code: both charges' relaxations, the points of both curves, and the searches for lower electronic states (215 atoms): 470 s on one H200.", "HISS relaxation of the perfect supercell, and band edges in the primitive cell, in our DFT code (216 atoms): 27 s on one H200.", "r²SCAN in our DFT code: both charges' relaxations, the points of both curves, and the searches for lower electronic states (215 atoms): 2,488 s on 32 vCPUs (Intel Xeon).", "r²SCAN relaxation of the perfect supercell, and band edges in the primitive cell, in our DFT code (216 atoms): 27 s on 32 vCPUs (AMD EPYC)."]}